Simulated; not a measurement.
{"material": "GaN with Sc on 33.3% of the cation sites, as a (0001) film at +3% biaxial strain", "series": ["GaN with n Sc on cation sites, in a cell of 48 formula units, as a film at +3% strain: the number n changes", "GaN with 16 Sc on cation sites, in a cell of 48 formula units, as a film: the strain changes", "GaN with 16 X on cation sites, in a cell of 48 formula units, as a film at +3% strain: the element X changes"], "method": "Plane-wave PAW DFT in our DFT code, with static nuclei, in a neutral periodic cell of 48 formula units, Ga32Sc16N48. Structures were searched with the learned potential PET-MAD, which also proposed the steps, and relaxed on r²SCAN+rVV10's forces at the k-point (¼, ¼, ¼). Values in r²SCAN, PBEsol and LDA are each relaxed again in that functional, on its own lattice, and HSE06's are single points on the r²SCAN+rVV10 structures. Energies, gaps and charges are taken on four k-points that include Γ, after a search for lower electronic states, which also tries spin in the main method, and in the others if the gap is narrow. A gap is between the last filled and the first empty level there, a defect's included. The smooth cutoff is centred at 570 eV, or 510 eV in HSE06. The film is a bulk cell with no surfaces, whose plane is held at this strain from the same composition's stress-free wurtzite phase (positive is tensile). Its height is free. The cations are in one fixed quasi-random arrangement. Coordinations are Hoppe's effective ones, with their weighted bond lengths. The dopants' and vacancies' sites aren't searched again in the reversed state, so it can differ in energy. Uniform reversal is a climbing elastic band on which the columns of atoms along c are held in step. The atoms are otherwise free. A barrier is its top over the starting state. That top wasn't tested for a second unstable direction, so a lower way may lie beside it. The polarisation is half the charge that a reversal moves along c, by Berry phases. Those phases, and the images' and the reversed state's energies, are at (¼, ¼, ¼). The steepest slope is the field along c at which the band's own path would run downhill throughout. Nothing is relaxed in a field, so it only estimates the intrinsic coercive field. Real films switch by nuclei and moving walls, at lower fields. The free path holds no atoms, and its barrier depends on the cell's size. It was searched with PET-MAD, on which its way between the saddles rests. The other methods have only the saddle that is highest in the main one.", "known_errors": ["The checks against measurements give mean differences, for r²SCAN+rVV10 unless another method is named. Our marks were set beforehand. A value's is in brackets, and changes between compositions or stresses have to be within 50% of their size, with 80% going the right way.", "The polarisation, against the remanent one of AlScN, AlBN, AlYN, AlGdN, GaScN and ZnMgO films: 7% off on 15 values (mark 10%); the changes are 37% off; 6 of 6 go the right way. This met our marks.", "The steepest slope of a uniform reversal's energy against its polarisation, in stress-free cells, against alloy films' coercive fields: 4.0 times as large on 9 values (mark 50%). This missed our marks. In clamped AlScN it's 6 times. Films switch by nuclei and moving walls.", "That slope's relative changes, against those of coercive fields: the changes are 39% off; 12 of 14 go the right way. This met our marks.", "Barriers have no measured values. Other dopants weren't checked, nor the effects of vacancies.", "VASP's r²SCAN+rVV10 differs by 1% on 6 barriers (of 228 meV per formula unit on average).", "In undoped crystals, on 24 barriers (of 409 meV per formula unit on average), the differences from the RPA are 3% for r²SCAN+rVV10, 4% for r²SCAN, 8% for PBEsol, 4% for LDA and 2% for HSE06.", "The free path is searched twice, the second time harder, and the lower sound one is kept. ", "Our DFT code warns that the Berry phases' mesh is coarse, but 2×2×4 k-points changed 7 polarisations by 0.2% at most.", "Another quasi-random arrangement of the dopants changed 12 uniform barriers by 4% on average, and 19 meV per formula unit at most."], "starting_state": {"r²SCAN+rVV10": {"a_A": 3.398, "c_A": 5.01, "c_over_a": 1.474, "mean_u": 0.4025, "least_and_most_buckling_of_a_column_A": [0.34, 0.56], "volume_per_cation_site_A3": 25.05, "by_element": {"Ga": {"coordination": 4.0, "bond_A": 1.981, "bader_charge_e": 1.63}, "Sc": {"coordination": 4.0, "bond_A": 2.107, "bader_charge_e": 1.91}, "N": {"coordination": 3.9, "bond_A": 2.014, "bader_charge_e": -1.73}}, "mean_stress_in_the_plane_GPa": 7.9}, "gap_eV": {"r²SCAN+rVV10": 2.46, "HSE06": 3.25}}, "uniform_reversal": {"by the layered hexagonal structure": {"motion": "Each buckled layer flattens, and buckles the other way.", "barrier_meV_per_formula_unit": {"r²SCAN+rVV10": 174.6, "r²SCAN": 184.2, "PBEsol": 158.7, "LDA": 159.6, "HSE06": 186.2}, "polarisation_uC_per_cm2": {"r²SCAN+rVV10": 99.2, "r²SCAN": 100.4, "PBEsol": 99.4, "LDA": 99.9}, "steepest_slope_as_a_field_there_and_back_MV_per_cm": {"r²SCAN+rVV10": [16.5, 16.5], "r²SCAN": [17.0, 16.9], "PBEsol": [14.9, 14.8], "LDA": [15.6, 15.5]}, "reversed_state's_energy_meV_per_formula_unit": {"r²SCAN+rVV10": 0.8, "r²SCAN": 0.8, "PBEsol": 0.7, "LDA": 0.8}, "r²SCAN+rVV10": {"anions'_mean_travel_against_the_cations_A": 0.977, "effective_charge_of_an_anion_over_that_travel_e": -3.17, "images": {"charge_switched_uC_per_cm2": [0.0, 7.7, 18.1, 32.6, 51.7, 74.1, 99.3, 124.3, 146.6, 165.7, 180.2, 190.7, 198.4], "energy_meV_per_formula_unit": [0.0, 8.2, 32.0, 69.2, 115.4, 156.7, 174.4, 156.9, 115.9, 69.9, 32.8, 9.0, 0.8], "largest_force_left_eV_per_A": 0.03}}, "top": {"r²SCAN+rVV10": {"a_A": 3.398, "c_A": 4.629, "c_over_a": 1.362, "mean_u": 0.5001, "least_and_most_buckling_of_a_column_A": [0.0, 0.0], "volume_per_cation_site_A3": 23.14, "by_element": {"Ga": {"coordination": 3.6, "bond_A": 1.954, "bader_charge_e": 1.68}, "Sc": {"coordination": 4.5, "bond_A": 2.102, "bader_charge_e": 1.89}, "N": {"coordination": 3.8, "bond_A": 1.999, "bader_charge_e": -1.75}}, "mean_stress_in_the_plane_GPa": -5.9}, "gap_eV": {"r²SCAN+rVV10": 2.21, "HSE06": 2.96}}}}, "lowest_free_path_found": {"search": "PET-MAD relaxed 10 paths, towards 1 reversed state. The one that was kept, by its r²SCAN+rVV10 top, began as the route by the layered hexagonal structure, taken by single columns. It has 17 high summits in PET-MAD, of which r²SCAN+rVV10 refined 1.", "barrier_meV_per_formula_unit": {"r²SCAN+rVV10": 63.3, "r²SCAN": 62.0, "PBEsol": 59.2, "LDA": 61.0, "HSE06": 61.5}, "r²SCAN+rVV10": {"barrier_eV_per_cell": 3.04, "barrier_over_the_lowest_uniform_one": 0.36, "columns_at_the_top": {"under a fifth of the way": 10, "on their way": 1, "over four fifths of the way": 13}}, "top": {"r²SCAN+rVV10": {"a_A": 3.398, "c_A": 4.993, "c_over_a": 1.469, "mean_u": 0.5051, "least_and_most_buckling_of_a_column_A": [-0.55, 0.56], "volume_per_cation_site_A3": 24.97, "by_element": {"Ga": {"coordination": 3.9, "bond_A": 1.97, "bader_charge_e": 1.64}, "Sc": {"coordination": 4.1, "bond_A": 2.112, "bader_charge_e": 1.91}, "N": {"coordination": 3.9, "bond_A": 2.007, "bader_charge_e": -1.73}}, "mean_stress_in_the_plane_GPa": 5.3}, "gap_eV": {"r²SCAN+rVV10": 2.28, "HSE06": 3.06}}}, "changes": {"from": "GaN with Sc on 33.3% of the cation sites, as a (0001) film at 0% biaxial strain", "the barrier to uniform reversal by the layered hexagonal structure, in meV per formula unit": {"r²SCAN+rVV10": -145.2, "r²SCAN": -140.1, "PBEsol": -141.4, "LDA": -148.9, "HSE06": -142.9, "methods_agree_on_the_sign": "yes"}, "the barrier on the lowest free path found, in meV per formula unit": {"r²SCAN+rVV10": -24.3, "r²SCAN": -21.4, "PBEsol": -22.6, "LDA": -25.9, "HSE06": -20.3, "methods_agree_on_the_sign": "yes"}, "the polarisation that reverses by the layered hexagonal structure, in μC/cm²": {"r²SCAN+rVV10": -17.3, "r²SCAN": -16.2, "PBEsol": -17.4, "LDA": -18.7, "methods_agree_on_the_sign": "yes"}}, "r²SCAN+rVV10_structure_at_the_top_by_the_layered_hexagonal_structure": {"cell_A": [[10.194, 0.0, 0.0], [0.0, 11.771, 0.0], [0.0, 0.0, 9.258]], "fractional_positions": {"Ga": "0.0003 0.0129 0.9726; 0.1647 0.2507 0.9727; 0.9993 0.1618 0.2299; 0.9935 0.0044 0.4776; 0.1603 0.2496 0.4771; 0.9937 0.1715 0.7209; 0.1588 0.4177 0.7205; 0.9984 0.6724 0.2217; 0.1616 0.9217 0.2281; 0.9913 0.4991 0.4709; 0.9962 0.6678 0.7251; 0.1610 0.9208 0.7221; 0.3318 0.1641 0.2256; 0.4991 0.4079 0.2322; 0.5060 0.2458 0.4813; 0.3355 0.4973 0.9753; 0.5027 0.7420 0.9749; 0.5033 0.9186 0.2240; 0.5074 0.7505 0.4771; 0.5060 0.9141 0.7273; 0.8349 0.2507 0.9788; 0.6682 0.1611 0.2245; 0.6714 0.9976 0.4771; 0.8302 0.2477 0.4734; 0.6727 0.1646 0.7301; 0.8345 0.4166 0.7247; 0.6635 0.4993 0.9791; 0.8375 0.9205 0.2231; 0.6703 0.4987 0.4752; 0.8311 0.7521 0.4743; 0.6761 0.6689 0.7251; 0.8373 0.9201 0.7271", "Sc": "0.1645 0.4112 0.2268; 0.9985 0.4983 0.9727; 0.1637 0.7561 0.9744; 0.1576 0.7533 0.4753; 0.3320 0.9968 0.9750; 0.5025 0.2514 0.9791; 0.3369 0.9993 0.4752; 0.3289 0.1698 0.7247; 0.5086 0.4169 0.7241; 0.3371 0.6669 0.2266; 0.3335 0.4938 0.4768; 0.3371 0.6682 0.7245; 0.6703 0.9987 0.9745; 0.8283 0.4116 0.2274; 0.8332 0.7553 0.9736; 0.6674 0.6661 0.2287", "N": "0.9989 0.0014 0.2278; 0.1654 0.2362 0.2294; 0.9954 0.1675 0.4773; 0.1512 0.4137 0.4680; 0.9989 0.0066 0.7226; 0.1521 0.2568 0.7206; 0.9996 0.1750 0.9737; 0.1758 0.4131 0.9801; 0.9960 0.5106 0.2175; 0.1611 0.7570 0.2259; 0.9865 0.6610 0.4774; 0.1552 0.9260 0.4745; 0.9973 0.5016 0.7265; 0.1586 0.7556 0.7237; 0.9994 0.6675 0.9699; 0.1544 0.9273 0.9757; 0.3350 0.9994 0.2269; 0.4993 0.2432 0.2257; 0.3336 0.1760 0.4822; 0.5123 0.4086 0.4847; 0.3345 0.9913 0.7239; 0.5112 0.2433 0.7343; 0.3247 0.1697 0.9679; 0.4997 0.4235 0.9708; 0.3413 0.4916 0.2371; 0.5017 0.7599 0.2280; 0.3399 0.6717 0.4765; 0.5129 0.9128 0.4785; 0.3240 0.4938 0.7151; 0.5151 0.7509 0.7242; 0.3379 0.6604 0.9748; 0.5012 0.9023 0.9730; 0.6685 0.9977 0.2246; 0.8339 0.2374 0.2311; 0.6673 0.1617 0.4741; 0.8318 0.4132 0.4731; 0.6705 0.0003 0.7275; 0.8307 0.2526 0.7212; 0.6777 0.1696 0.9806; 0.8225 0.4122 0.9796; 0.6541 0.4921 0.2308; 0.8400 0.7587 0.2220; 0.6700 0.6649 0.4725; 0.8342 0.9163 0.4778; 0.6809 0.5079 0.7233; 0.8355 0.7551 0.7260; 0.6632 0.6602 0.9813; 0.8467 0.9267 0.9726"}}, "run_times": ["one route's r²SCAN+rVV10 relaxations and elastic bands in our DFT code, with starts and steps from PET-MAD (96 atoms): 1,054 s on 8 vCPUs (Intel Xeon).", "a search for paths with PET-MAD, and its r²SCAN+rVV10 saddles in our DFT code, 2 runs (96 atoms): 3,552 to 7,976 s each on 8 vCPUs (AMD EPYC).", "r²SCAN+rVV10 single points in our DFT code, with a search for lower electronic states and Bader charges (96 atoms): 551 s on 8 vCPUs (AMD EPYC).", "the phases, bands and saddle relaxed again in r²SCAN, in our DFT code, with steps from PET-MAD (96 atoms): 632 s on 8 vCPUs (Intel Xeon).", "r²SCAN single points in our DFT code, with a search for lower electronic states (96 atoms): 394 s on 8 vCPUs (Intel Xeon).", "the phases, bands and saddle relaxed again in PBEsol, in our DFT code, with steps from PET-MAD (96 atoms): 349 s on 8 vCPUs (AMD EPYC).", "PBEsol single points in our DFT code, with a search for lower electronic states (96 atoms): 104 s on 8 vCPUs (Intel Xeon).", "the phases, bands and saddle relaxed again in LDA, in our DFT code, with steps from PET-MAD (96 atoms): 348 s on 8 vCPUs (AMD EPYC).", "LDA single points in our DFT code, with a search for lower electronic states (96 atoms): 143 s on 8 vCPUs (Intel Xeon).", "HSE06 single points in our DFT code, with a search for lower electronic states (96 atoms): 1,553 s on 16 vCPUs (Intel Xeon).", "r²SCAN+rVV10 single points in our DFT code, with a search for lower electronic states and Berry phases (96 atoms): 1,038 s on 8 vCPUs (Intel Xeon).", "r²SCAN single points in our DFT code, with a search for lower electronic states and Berry phases (96 atoms): 717 s on 8 vCPUs (Intel Xeon).", "PBEsol single points in our DFT code, with a search for lower electronic states and Berry phases (96 atoms): 140 s on 8 vCPUs (AMD EPYC).", "LDA single points in our DFT code, with a search for lower electronic states and Berry phases (96 atoms): 297 s on 8 vCPUs (Intel Xeon)."]}